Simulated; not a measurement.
{"formula": "Li2S", "space_group": "Fm-3m", "property": "relaxed structure and ground state", "method": {"name": "vdW-DF2", "program": "VASP 6.6.1", "in_general": "The crystal is relaxed with density functional theory in VASP, a plane-wave PAW code, using vdW-DF2, a nonlocal van der Waals functional, with spin. DFT starts from a learned potential's guess (PET-MAD or PET-OMat) where that lies near the starting structure, and from the starting structure too where the guess goes far. A few collinear magnetic orders are tried wherever a moment survives, and the relaxation keeps the starting symmetry unless such an order lowers it. All this is at 0 K, for perfectly ordered crystals, without zero-point energy, spin–orbit coupling or a Hubbard U. VASP gives the energies, forces and stresses, and our own optimiser moves the atoms and the cell, with the stress corrected for the finite cutoff."}, "structure": {"cell": {"a": 5.751}, "sites": [["Li", "8c", 0.25, 0.25, 0.25], ["S", "4a", 0, 0, 0]], "relaxed_in": "vdW-DF2", "starting_structure": "a measured one from the Crystallography Open Database", "before_relaxation": {"space_group": "Fm-3m", "cell": {"a": 5.723}, "sites": [["Li", "8c", 0.25, 0.25, 0.25], ["S", "4a", 0, 0, 0]]}}, "values": {"volume_Å3_per_atom": 15.85, "density_g_per_cm3": 1.6, "formation_energy_eV_per_atom": -1.575, "band_gap_eV": 3.62, "least_direct_gap_eV": 4.32, "magnetic_order": "none"}, "measured": ["Measured at an unlisted temperature: a = 5.723 Å (Solid State Ionics, Proc. Symp. A2 Int. Conf. Adv. Mater. 1991, 325, 1992; COD 1539542). The relaxed volume is 1.5% larger."], "notes_on_the_results": {"notes": ["Relaxed Li₂S: space group Fm-3m, 3 atoms in the primitive cell, 15.85 Å³ per atom, 1.60 g/cm³", "Neighbours: Li has 4 S at 2.49 Å [LiS₄ tetrahedron]. S has 8 Li at 2.49 Å [SLi₈ cube]. The shortest Li–Li distance is 2.88 Å.", "Formation energy: −1.575 eV per atom, from bcc Li (space group Im-3m) and orthorhombic S₈ (space group Fddd).", "Magnetism: no moments survive from a start with parallel spins.", "Band gap (vdW-DF2): 3.62 eV, indirect, from Γ to X. The least direct gap is 4.32 eV, at Γ."]}, "run_times": {"this_calculation": ["VASP, vdW-DF2 single point, 2 runs (3 atoms): 6 s (5×5×5 k-mesh, spin-polarised, light settings) and 9 s (432 k-points) on 16 vCPUs.", "The learned potential PET-OMat, finite-difference Hessian to precondition DFT's relaxation (3 atoms): 8 s on 4 vCPUs (Intel Xeon).", "VASP, vdW-DF2 relaxation (3 atoms, 5×5×5 k-mesh, 3 steps): 14 s on 16 vCPUs (AMD EPYC).", "VASP, vdW-DF2 single point with band energies (3 atoms, 6×6×6 k-mesh, bands at 56 k-points): 12 s on 16 vCPUs (Intel Xeon).", "Together these used 11 vCPU-minutes."]}}